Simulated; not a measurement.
{"formula": "Na2CuGaF7", "space_group": "C2/c", "property": "relaxed structure and formation energy", "method": {"name": "r²SCAN+U (U = 3 eV on Cu)", "program": "dft", "known_error": "On oxides, oxysalts and halides of mono- and divalent Cu in our tests, each left out of the fit of its elements' energies, it missed measured formation enthalpies by 0.02 eV per atom on average. Its competing phases and elements may have used any of our builds. Put on one zero, their energies agreed within 0.13 meV per atom in nine of ten, but about one magnetic run in fifty ended in another state."}, "notes": ["The hull is built from a list of measured and predicted phases of these elements, in the same method. Most of those were relaxed by a learned potential and then loosely by DFT, which in a few left the potential's cell as it was.", "The energies of the metals with a U, and of O₂, F₂ and Cl₂, each have a shift that is fitted to measured formation enthalpies.", "A label such as Na1 counts that element's sites, in the structure's order.", "The formation energy is relative to bcc Na, Cu's fitted energy, α-Ga and F₂'s fitted energy.", "Our list of phases has no other structure of this formula, so none was compared.", "In our tests on five chlorides and bromides, the gap in r²SCAN with a U was up to 1.5 eV too narrow. We have tested no fluoride, whose gap may be several eV too narrow.", "r²SCAN+U can choose the wrong magnetic order, or give one to a crystal that really has none."], "caution": "Some of these results are doubtful; see the notes after them.", "structure": {"cell": {"a": 12.389, "b": 7.251, "c": 12.79, "beta": 110.35}, "sites": [["Na", "4a", 0, 0, 0], ["Na", "4e", 0, 0.2303, 0.25], ["Na", "8f", 0.2469, 0.4572, 0.2504], ["Cu", "4b", 0, 0.5, 0], ["Cu", "4c", 0.25, 0.25, 0], ["Ga", "4d", 0.25, 0.25, 0.5], ["Ga", "4e", 0, 0.7586, 0.25], ["F", "8f", 0.0462, 0.0519, 0.6742], ["F", "8f", 0.0507, 0.43, 0.6775], ["F", "8f", 0.0917, 0.3106, 0.4599], ["F", "8f", 0.1218, 0.3276, 0.0522], ["F", "8f", 0.1567, 0.2352, 0.8488], ["F", "8f", 0.2057, 0.0173, 0.5363], ["F", "8f", 0.212, 0.1941, 0.3452]], "relaxed_in": "r²SCAN+U (U = 3 eV on Cu)", "before_relaxation": {"source": "a calculated one from the Materials Project", "space_group": "C2/c", "cell": {"a": 12.567, "b": 7.423, "c": 13.004, "beta": 109.82}, "sites": [["Na", "4a", 0, 0, 0], ["Na", "4e", 0, 0.2307, 0.25], ["Na", "8f", 0.2474, 0.4667, 0.2525], ["Cu", "4b", 0, 0.5, 0], ["Cu", "4c", 0.25, 0.25, 0], ["Ga", "4d", 0.25, 0.25, 0.5], ["Ga", "4e", 0, 0.7554, 0.25], ["F", "8f", 0.0461, 0.0544, 0.6741], ["F", "8f", 0.0481, 0.4335, 0.6752], ["F", "8f", 0.0906, 0.3098, 0.4652], ["F", "8f", 0.1252, 0.3262, 0.0507], ["F", "8f", 0.1578, 0.243, 0.8454], ["F", "8f", 0.2044, 0.0194, 0.5318], ["F", "8f", 0.2095, 0.2026, 0.3436]]}}, "values": {"formation_energy_eV_per_atom": -2.703, "energy_above_hull_meV_per_atom": 6, "band_gap_eV": 2.81, "gap_is_direct": false, "least_direct_gap_eV": 2.82, "density_g_per_cm3": 3.85, "volume_Å3_per_atom": 12.24, "magnetic_order": "antiferromagnetic", "kind_of_order_is_decided_in_this_method": true, "net_moment_μB_per_formula_unit": 0.0, "dimensions_of_bonding": 3, "is_polar": false, "nearest_neighbours_Å": {"Cu–F": 1.88, "Ga–F": 1.88, "Na–F": 2.13}, "neighbours": {"Na1": "8 F (2 at 2.13 and 6 at 2.43 to 2.77 Å, the nearest two 180° apart) [distorted NaF₈ hexagonal bipyramid]", "Na2": "8 F at 2.42 to 2.78 Å", "Na3": "8 F (7 at 2.27 to 2.64 and 1 at 2.96 Å)", "Cu1 and Cu2": "6 F at 1.88 to 2.19 Å [CuF₆ octahedron, uneven bonds, angles 83 to 97°]", "Ga1 and Ga2": "6 F at 1.88 to 1.91 Å [GaF₆ octahedron, angles 84 to 97°]", "F1": "1 Ga at 1.88 Å and 3 Na (1 at 2.13, 1 at 2.41 and 1 at 2.42 Å)", "F2": "1 Ga at 1.88 Å, 1 Cu at 2.19 Å and 2 Na at 2.42 and 2.78 Å", "F3 and F6": "1 Ga at 1.88 to 1.90 Å, 1 Cu at 1.96 to 2.11 Å (Ga–F–Cu 130 to 137°) and 2 Na at 2.43 to 2.65 Å", "F4": "2 Cu at 1.89 and 2.01 Å (134° apart) and 2 Na at 2.64 and 2.77 Å", "F5": "1 Cu at 1.88 Å, 1 Ga at 1.91 Å (Cu–F–Ga 143°) and 2 Na at 2.46 and 2.96 Å", "F7": "1 Ga at 1.91 Å and 3 Na (1 at 2.27, 1 at 2.38 and 1 at 2.49 Å)"}, "shortest_distances_of_other_pairs_Å": {"Na–Ga": 3.42, "Na–Na": 3.47, "Na–Cu": 3.55, "Cu–Cu": 3.59, "Cu–Ga": 3.59}, "lowest_mixture_of_other_formulas": [{"formula": "Na3GaF6", "space_group": "P2_1/c", "share_of_atoms": 0.455, "formation_energy_eV_per_atom": -3.037, "structure_is_by_analogy": true}, {"formula": "CuF2", "space_group": "P2_1/c", "share_of_atoms": 0.273, "formation_energy_eV_per_atom": -1.878, "structure_is_from": "the Materials Project"}, {"formula": "NaGaF4", "space_group": "Pbcn", "share_of_atoms": 0.273, "formation_energy_eV_per_atom": -2.993, "structure_is_by_analogy": true}], "energy_above_that_mixture_meV_per_atom": 6}, "notes_on_the_results": {"notes": ["DFT reaches this structure both by itself and after a learned potential has taken the relaxation's first steps. No distortion of lower symmetry was looked for, except any that an order of spins or orbitals brings, so the crystal may be unstable against one.", "Through its 8 F, Na1 shares edges with 4 Na, 4 Cu and 2 Ga, and corners with 2 Na and 2 Ga. Through its 8 F, Na2 shares edges with 6 Na, 2 Cu and 4 Ga. Through its 8 F, Na3 shares edges with 5 Na, 3 Cu and 3 Ga, and corners with 1 Na and 1 Ga. Through its 6 F, each Cu shares edges with 6 Na, and corners with 2 Cu (Cu–F–Cu 134°) and 4 Ga. Through its 6 F, each Ga shares edges with 6 Na, and corners with 2 Na and 4 Cu.", "The relaxed crystal is itself among the listed phases, one from the Materials Project, and the Materials Project or the COD lists a sample in its space group.", "Occupations of the d shells' natural orbitals, out of 1 for each spin, with U = 3 eV on Cu: Cu1, majority 1.00 × 2, 0.99 × 3 and minority 1.00 × 3, 0.99, 0.20; Cu2, majority 1.00 × 3, 0.99 × 2 and minority 1.00 × 3, 0.99, 0.18.", "The electrons with a U may settle in several states, and this is the lowest that a search found in this cell.", "The band gap is indirect, from Γ to the zone-boundary point k = (0.5, 0.5, −0.5). The least direct gap lies at Γ. Here k is in the reciprocal axes of the conventional cell."]}, "run_times": {"relaxation_and_ground_state": ["The learned potential PET-MAD, first guess at the structure, which DFT may not use (44 atoms): 12 s on 4 vCPUs (Intel Xeon).", "r²SCAN+U single point, 25 runs: from 10 s (44 atoms, 24 k-points, light settings) to 66 s (44 atoms, 72 k-points, spin-polarised) on 16 vCPUs (AMD EPYC), summing to 13 min.", "r²SCAN+U search for the lowest filling of the orbitals, 3 runs (44 atoms, 4 k-points, spin-polarised, light settings): 65 s to 7.0 min each on 4 vCPUs (AMD EPYC), summing to 11 min.", "r²SCAN+U relaxation, 2 runs (44 atoms, spin-polarised): 36 s (15 k-points, 9 steps) and 78 s (24 k-points, 13 steps) on 16 vCPUs (AMD EPYC).", "r²SCAN+U single point with band energies, 2 runs (44 atoms, 72 k-points, spin-polarised): 66 s (bands at 23 k-points) and 1.7 min (bands at 90 k-points) on 16 vCPUs (AMD EPYC).", "Together these used 5.4 vCPU-hours."]}}